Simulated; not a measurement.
{"formula": "AgInNpS4", "space_group": "Imma", "property": "magnetic ground state among collinear orders", "method": {"name": "r²SCAN", "program": "dft", "known_error": "On compounds of Ce, Yb and the actinides in our tests, it told rightly whether a magnet has a net moment or is an antiferromagnet in 29 of 41, and gave moments to 30 of 43 that have no magnetic order."}, "notes": ["The moments are spins alone, and a site's is that within a sphere whose radius is about 0.4 of its atom's shortest bond.", "A label such as S1 counts that element's sites, in the structure's order.", "The values with spin–orbit coupling rest on a further run, with no atom moved and the spins started along c. All the others leave it out. A small change in an actinide's spin doesn't show that the coupling matters little.", "A partly filled 5f shell has several states in r²SCAN, and a calculation can end in one that is up to 0.1 eV per atom above the lowest, with another gap and another ranking of the magnetic orders.", "The moments on neptunium are the spins alone, without the orbital moment, which opposes the spin and is usually as large or larger. The real moments on neptunium, and their order, may be quite different, or they may vanish.", "The fillings of the 5f orbitals in these states weren't compared, so some of the difference between them may not be a coupling of the spins.", "r²SCAN puts the filled 5f levels of neptunium too high and the empty ones too low, so the real gap may be much wider than r²SCAN's."], "caution": "Some of these results are doubtful; see the notes after them.", "values": {"magnetic_order": "antiferromagnetic", "kind_of_order_is_decided_in_this_method": true, "net_moment_μB_per_formula_unit": 0.0, "site_moments_μB": {"Np": [2.97, -2.97], "S1": [0.03, -0.03], "S2": [0.06, -0.06]}, "with_spin_orbit": {"sizes_of_spin_moments_μB": {"Np": 2.81}}, "without_it_on_the_same_k_points": {"sizes_of_spin_moments_μB": {"Np": 2.97}}, "list_of_orders": [{"order": "the ground state's order (spins opposed in none of the Np–Np pairs at 4.02 Å and half at 6.72 Å)", "energy_meV_per_magnetic_atom": -113}, {"order": "spins opposed in half of the Np–Np pairs at 4.02 Å and half at 6.72 Å", "energy_meV_per_magnetic_atom": -109}, {"order": "spins opposed in all of the Np–Np pairs at 4.02 Å and half at 6.72 Å", "energy_meV_per_magnetic_atom": -104}, {"order": "spins opposed in all of the Np–Np pairs at 4.02 Å and none at 6.72 Å", "energy_meV_per_magnetic_atom": -104}, {"order": "parallel spins", "energy_meV_per_magnetic_atom": 0}]}, "structure": {"cell": {"a": 7.65, "b": 8.055, "c": 11.017}, "sites": [["Ag", "4e", 0, 0.25, 0.6397], ["In", "4c", 0.25, 0.25, 0.25], ["Np", "4a", 0, 0, 0], ["S", "8h", 0, 0.0269, 0.2469], ["S", "8i", 0.2357, 0.25, 0.0039]], "relaxed_in": "r²SCAN", "starting_structure": "a calculated one from the Alexandria database"}, "ground_state": {"method": "r²SCAN", "program": "dft", "energy_above_hull_meV_per_atom": 37}, "notes_on_the_results": {"notes": ["By their coarse meshes of k-points, the list's energies can be several meV off.", "Spins are parallel out to 4.03 Å, and opposed in half of the Np–Np pairs at 6.71 Å and in all at 7.65 Å. The spins form alternating (101) layers, 6.3 Å apart.", "This is the lowest state found from eight collinear starts. The list's distances and energies, per Np, are from rougher runs with fewer k-points, on the structure relaxed from parallel spins. With the two compared states relaxed and with the full k-points, this state lies 114 meV per Np below parallel spins. The list leaves out further states, from +1.0 up."]}}